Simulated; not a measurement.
{"material": "amorphous Ho₂Mg₂O₅ on monolayer MoSe₂", "family": "amorphous insulators on monolayer channels", "design": {"channel": "MoSe2", "host": "Mg", "guest": "Ho", "share": 0.5, "nitrogen": 0}, "what": "one cell of amorphous Ho₂Mg₂O₅", "formula": "Ho24Mg24O60", "method": "Quenched from the melt with the learned potential PET-MAD, which also gave the vibrations, and relaxed with its cell in r²SCAN (our DFT code). The gap with vibrations is from one snapshot, so its difference from the gap at rest is noisy. A gap is at Γ. It passes over one filled level for every 20 anions, and up to as many empty ones that are spread over fewer than ten atoms. The optical permittivity is from r²SCAN in VASP.", "check_against_measurements": {"summary": "This method failed its check, against 20 barriers for holes by photoemission on MoS₂ and WS₂ of one or more layers. A change of insulator was 1.31 eV off (root mean square), where 0.5 was allowed and predicting no change gives 1.28. The values were 1.0 eV off, and the worst, one each of TiO₂ and ZnO, 2.5 eV. Three changes of channel on silica were 0.95 eV off, against 0.57. Six conduction edges by internal photoemission were from 0.4 eV too low to 1.4 eV too high. These figures are from before hydrogen was tethered to the anions in the melt. The channel's gap, which the barrier for electrons subtracts, is unchecked, as are the density, the permittivity and the bonds.", "properties": {}}, "known_limit": "Where our DFT code holds a lanthanide's 4f shell in the core, it uses pslibrary's PAW files with an added f projector. That projector was set by agreement with VASP, so a repeat in VASP isn't wholly independent.", "caveats": ["The learned potential treated Ho as Y. DFT has Ho with its 4f shell in the core, so the edges leave out any 4f levels.", "By our own rule, a cell is partly crystallised if its cations' strongest Bragg peak is over half a perfect crystal's. Glassy ones have 0.15 to 0.4 of it, and some lie between.", "The hybrid's gaps of these glasses can miss those of real films by about 2 eV either way. Silica's is 9.9 eV against a measured 8.9 (Afanas'ev and Stesmans, 2000)."], "quench_ps": 13.8, "partly_crystallised": false, "density_g_cm3": 6.411, "optical_permittivity_zz": 3.424, "gap_ev": {"r2scan": 4.002, "hse06": 4.977, "dielectric_dependent_pbe0": 6.1, "dielectric_dependent_pbe0_with_vibrations": 5.875}, "cations": {"Ho": {"anions_around": 6.333, "median_bond_angstrom": 2.278}, "Mg": {"anions_around": 4.542, "median_bond_angstrom": 2.005}}, "largest_force_left_ev_angstrom": 0.014, "structure_from_learned_potential": {"lattice_angstrom": [[11.321, 0.0, 0.0], [0.0, 11.321, 0.0], [0.0, 0.0, 11.321]], "sites_fractional": [["O", 0.6012, 0.0685, 0.0471], ["O", 0.7805, 0.8344, 0.9824], ["Ho", 0.2561, 0.2172, 0.1675], ["O", 0.4325, 0.9385, 0.7692], ["O", 0.6819, 0.544, 0.6526], ["Mg", 0.6464, 0.4171, 0.768], ["O", 0.3708, 0.979, 0.4216], ["Mg", 0.8127, 0.9709, 0.6585], ["O", 0.0421, 0.2888, 0.0679], ["Ho", 0.613, 0.428, 0.4927], ["O", 0.6569, 0.2383, 0.3878], ["Mg", 0.6565, 0.1604, 0.9037], ["O", 0.7323, 0.5649, 0.9795], ["Mg", 0.4177, 0.9861, 0.2573], ["O", 0.1134, 0.1925, 0.5146], ["Mg", 0.0576, 0.608, 0.8338], ["O", 0.7177, 0.329, 0.902], ["Mg", 0.8861, 0.8073, 0.8248], ["Mg", 0.9982, 0.1177, 0.6177], ["O", 0.0916, 0.172, 0.7622], ["O", 0.2357, 0.6144, 0.8497], ["O", 0.9956, 0.8027, 0.1624], ["Mg", 0.4085, 0.7588, 0.1265], ["Ho", 0.9361, 0.8447, 0.3366], ["Mg", 0.3194, 0.572, 0.998], ["Ho", 0.788, 0.6908, 0.5831], ["O", 0.1296, 0.102, 0.2503], ["Mg", 0.2079, 0.2546, 0.6421], ["Mg", 0.4848, 0.1409, 0.4355], ["O", 0.5253, 0.8258, 0.0112], ["Ho", 0.1397, 0.2984, 0.9005], ["Ho", 0.8745, 0.3921, 0.0062], ["Mg", 0.424, 0.4417, 0.1717], ["Ho", 0.6022, 0.6196, 0.2768], ["Ho", 0.1759, 0.0326, 0.4236], ["O", 0.8399, 0.988, 0.2104], ["O", 0.2152, 0.9485, 0.6222], ["O", 0.33, 0.9272, 0.123], ["O", 0.0292, 0.0165, 0.0089], ["Ho", 0.3013, 0.7483, 0.4262], ["O", 0.8307, 0.1303, 0.5829], ["O", 0.5622, 0.0385, 0.5709], ["Mg", 0.6789, 0.1618, 0.6448], ["Ho", 0.1579, 0.8445, 0.0594], ["O", 0.9464, 0.5234, 0.1593], ["O", 0.9149, 0.2083, 0.3392], ["O", 0.7677, 0.8861, 0.4966], ["Ho", 0.9621, 0.1443, 0.1594], ["Ho", 0.6614, 0.904, 0.1324], ["O", 0.3043, 0.3177, 0.7825], ["Ho", 0.7898, 0.0786, 0.4052], ["O", 0.2265, 0.9068, 0.8891], ["O", 0.5098, 0.3268, 0.0814], ["Ho", 0.1405, 0.5091, 0.2102], ["O", 0.4756, 0.781, 0.2866], ["O", 0.9972, 0.4501, 0.3889], ["O", 0.4162, 0.1659, 0.267], ["O", 0.4879, 0.5863, 0.0945], ["Mg", 0.4487, 0.2416, 0.6994], ["Ho", 0.0816, 0.5592, 0.5261], ["O", 0.7855, 0.2738, 0.1454], ["Mg", 0.0577, 0.2896, 0.3883], ["O", 0.1381, 0.8362, 0.3924], ["O", 0.5996, 0.3071, 0.6448], ["Mg", 0.527, 0.653, 0.6127], ["O", 0.7365, 0.4849, 0.3465], ["Ho", 0.8716, 0.6747, 0.07], ["Ho", 0.3442, 0.5016, 0.7331], ["O", 0.4664, 0.6734, 0.7752], ["Mg", 0.8023, 0.3315, 0.3091], ["Mg", 0.4132, 0.2956, 0.9317], ["O", 0.4925, 0.4458, 0.8597], ["O", 0.0127, 0.4471, 0.8787], ["Ho", 0.5759, 0.8694, 0.4436], ["O", 0.6239, 0.6757, 0.4646], ["Ho", 0.3242, 0.4062, 0.444], ["Ho", 0.0634, 0.8373, 0.5931], ["O", 0.4827, 0.4578, 0.3319], ["Ho", 0.6158, 0.7082, 0.8935], ["O", 0.444, 0.5068, 0.5673], ["Ho", 0.5997, 0.199, 0.1888], ["O", 0.9317, 0.6826, 0.4436], ["O", 0.7123, 0.0565, 0.777], ["O", 0.2035, 0.3469, 0.3018], ["O", 0.2064, 0.6979, 0.6002], ["Mg", 0.6009, 0.447, 0.9971], ["O", 0.2479, 0.6769, 0.117], ["O", 0.9845, 0.982, 0.4758], ["Mg", 0.9091, 0.9168, 0.0608], ["O", 0.4367, 0.7998, 0.5664], ["O", 0.9637, 0.6779, 0.689], ["O", 0.3692, 0.2262, 0.5444], ["O", 0.7562, 0.7312, 0.2256], ["Mg", 0.594, 0.9458, 0.7314], ["O", 0.0012, 0.7372, 0.9353], ["O", 0.2231, 0.5751, 0.3803], ["Ho", 0.3077, 0.7901, 0.7521], ["O", 0.9652, 0.9389, 0.7342], ["O", 0.4934, 0.167, 0.8464], ["Ho", 0.4023, 0.0138, 0.9461], ["O", 0.2738, 0.423, 0.0788], ["O", 0.2882, 0.176, 0.9849], ["O", 0.6002, 0.0057, 0.2986], ["Mg", 0.8856, 0.5625, 0.3239], ["O", 0.1992, 0.4278, 0.5974], ["Mg", 0.091, 0.0138, 0.8423], ["Mg", 0.3872, 0.9762, 0.5987], ["O", 0.7176, 0.8059, 0.7363]]}, "structure_after_r2scan": {"lattice_angstrom": [[11.12, -0.045, -0.281], [-0.045, 11.425, -0.067], [-0.281, -0.067, 11.225]], "sites_fractional": [["O", 0.5974, 0.0666, 0.0484], ["O", 0.772, 0.8286, 0.9824], ["Ho", 0.2453, 0.2194, 0.1662], ["O", 0.4399, 0.9314, 0.7766], ["O", 0.6899, 0.5487, 0.6479], ["Mg", 0.6707, 0.4254, 0.7673], ["O", 0.3738, 0.9913, 0.424], ["Mg", 0.8128, 0.9699, 0.6596], ["O", 0.0417, 0.2796, 0.0666], ["Ho", 0.6121, 0.4323, 0.4917], ["O", 0.6602, 0.2369, 0.3892], ["Mg", 0.6576, 0.1627, 0.9086], ["O", 0.7298, 0.5662, 0.9692], ["Mg", 0.4124, 0.9969, 0.2582], ["O", 0.123, 0.1871, 0.5139], ["Mg", 0.0574, 0.6054, 0.8362], ["O", 0.7266, 0.3274, 0.9048], ["Mg", 0.892, 0.8022, 0.8187], ["Mg", 0.0057, 0.1125, 0.6124], ["O", 0.093, 0.1708, 0.7617], ["O", 0.2377, 0.6165, 0.8467], ["O", 0.9928, 0.8065, 0.16], ["Mg", 0.4019, 0.763, 0.1278], ["Ho", 0.9316, 0.842, 0.3324], ["Mg", 0.3145, 0.5731, 1.0], ["Ho", 0.7896, 0.6949, 0.5775], ["O", 0.1315, 0.0962, 0.2453], ["Mg", 0.2152, 0.2566, 0.6445], ["Mg", 0.4851, 0.1481, 0.4422], ["O", 0.519, 0.8207, 0.0142], ["Ho", 0.1371, 0.2999, 0.8994], ["Ho", 0.8797, 0.3896, 0.0162], ["Mg", 0.4282, 0.4356, 0.1658], ["Ho", 0.596, 0.6209, 0.2759], ["Ho", 0.1747, 0.0288, 0.4204], ["O", 0.8356, 0.9869, 0.2072], ["O", 0.2188, 0.9453, 0.6196], ["O", 0.3291, 0.9276, 0.1209], ["O", 0.0246, 0.0117, 0.0066], ["Ho", 0.2964, 0.7413, 0.4251], ["O", 0.8346, 0.1247, 0.5852], ["O", 0.5702, 0.0356, 0.576], ["Mg", 0.6875, 0.1633, 0.6517], ["Ho", 0.1519, 0.8463, 0.0554], ["O", 0.9475, 0.5249, 0.1647], ["O", 0.9184, 0.1985, 0.3429], ["O", 0.7697, 0.8834, 0.4928], ["Ho", 0.9564, 0.1421, 0.1629], ["Ho", 0.6561, 0.9041, 0.1351], ["O", 0.2975, 0.3281, 0.7897], ["Ho", 0.7899, 0.075, 0.406], ["O", 0.2253, 0.9042, 0.8866], ["O", 0.5171, 0.3262, 0.0765], ["Ho", 0.1446, 0.5134, 0.201], ["O", 0.467, 0.776, 0.2921], ["O", 0.9641, 0.4365, 0.4119], ["O", 0.4153, 0.1746, 0.2643], ["O", 0.4852, 0.5814, 0.0897], ["Mg", 0.4658, 0.2734, 0.7088], ["Ho", 0.074, 0.5575, 0.5297], ["O", 0.7897, 0.2733, 0.1518], ["Mg", 0.0559, 0.2928, 0.3986], ["O", 0.1367, 0.8361, 0.3889], ["O", 0.6208, 0.3128, 0.6426], ["Mg", 0.5298, 0.6555, 0.6129], ["O", 0.7253, 0.4845, 0.3401], ["Ho", 0.8707, 0.6743, 0.0694], ["Ho", 0.344, 0.506, 0.7304], ["O", 0.4664, 0.6694, 0.7734], ["Mg", 0.8108, 0.3327, 0.3246], ["Mg", 0.4107, 0.2888, 0.9309], ["O", 0.5024, 0.4295, 0.8377], ["O", 0.013, 0.4494, 0.8895], ["Ho", 0.5719, 0.8705, 0.4449], ["O", 0.6212, 0.6782, 0.4631], ["Ho", 0.3202, 0.4081, 0.4424], ["Ho", 0.0646, 0.8357, 0.5876], ["O", 0.4728, 0.4625, 0.331], ["Ho", 0.6165, 0.7135, 0.8954], ["O", 0.4429, 0.5106, 0.5658], ["Ho", 0.6017, 0.1991, 0.1914], ["O", 0.9337, 0.6843, 0.4414], ["O", 0.7241, 0.06, 0.7875], ["O", 0.1887, 0.3499, 0.2983], ["O", 0.2075, 0.6965, 0.5965], ["Mg", 0.6016, 0.4452, 0.9885], ["O", 0.2416, 0.6761, 0.1169], ["O", 0.9854, 0.9803, 0.4711], ["Mg", 0.9015, 0.9179, 0.0583], ["O", 0.4363, 0.8015, 0.5657], ["O", 0.9689, 0.6749, 0.6865], ["O", 0.3814, 0.2466, 0.5487], ["O", 0.7562, 0.7276, 0.2249], ["Mg", 0.6011, 0.9505, 0.7405], ["O", 0.0004, 0.7318, 0.9377], ["O", 0.2075, 0.5731, 0.3802], ["Ho", 0.3099, 0.7893, 0.7515], ["O", 0.9704, 0.9311, 0.7301], ["O", 0.4909, 0.1656, 0.8411], ["Ho", 0.3996, 0.0139, 0.9464], ["O", 0.2702, 0.4215, 0.0749], ["O", 0.2853, 0.1742, 0.9848], ["O", 0.5984, 0.003, 0.2977], ["Mg", 0.8782, 0.5615, 0.3243], ["O", 0.1973, 0.427, 0.5932], ["Mg", 0.09, 0.0163, 0.8443], ["Mg", 0.3926, 0.9751, 0.6031], ["O", 0.7195, 0.8078, 0.7312]]}, "run_times": ["r²SCAN and HSE06 on the channel in our DFT code, 2 runs (3 to 12 atoms): 10 to 58 s each on 16 vCPUs (AMD EPYC).", "melt, quench and vibrations of the glass with PET-MAD, 6 runs (108 atoms): 974 to 2,386 s each on 4 vCPUs (AMD EPYC, Intel Xeon).", "r²SCAN relaxation of the glass in our DFT code, 6 runs (108 atoms): 104 to 237 s each on 16 vCPUs (AMD EPYC).", "levels of the glass in our DFT code, once with HSE06 and twice with dielectric-dependent PBE0, 6 runs (108 atoms): 249 to 486 s each on 16 vCPUs (AMD EPYC, Intel Xeon).", "melt and quench of the film with PET-MAD, 16 runs (147 atoms): 894 to 2,949 s each on 4 vCPUs (AMD EPYC, Intel Xeon).", "relaxation of the sheet on the film with PET-MAD and D3, 16 runs (183 atoms): 288 to 731 s each on 4 vCPUs (AMD EPYC, Intel Xeon).", "r²SCAN+rVV10 relaxation of the stack in our DFT code, 16 runs (183 atoms): 102 to 398 s each on 16 vCPUs (AMD EPYC, Intel Xeon)."]}